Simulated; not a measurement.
{"formula": "MgHfAu2", "space_group": "Fm-3m", "property": "Mössbauer parameters", "of": {"nucleus": "197Au"}, "method": {"name": "r²SCAN", "program": "dft", "known_error": "In our tests on ten salts, and no alloy, its splittings missed the measured ones by 0.4 mm/s on average, and by as much where they were small."}, "notes": ["The parameters are for atoms at rest. They are calculated with harder PAW data than usual. Velocities are for the γ ray of 77.3 keV.", "The line was fitted to shifts from −1.47 to +2.45 mm/s, so one outside that range may be further off.", "The values leave out spin–orbit coupling."], "values": {"sites": {"Au": {"isomer_shift_mm_per_s": null, "quadrupole_splitting_mm_per_s": 0}}}, "structure": {"cell": {"a": 6.649}, "sites": [["Mg", "4a", 0, 0, 0], ["Hf", "4b", 0.5, 0.5, 0.5], ["Au", "8c", 0.25, 0.25, 0.25]], "relaxed_in": "r²SCAN", "starting_structure": "a calculated one from the Alexandria database"}, "ground_state": {"method": "r²SCAN", "program": "dft", "energy_above_hull_meV_per_atom": 2, "magnetic_order": "none"}, "notes_on_the_results": {"notes": ["At Au the isomer shift comes out as +5.29 mm/s.", "By Löwdin's projections, Au's d orbitals hold 9.62 electrons. These counts move charge from anions to cations, so they compare only between sites with like neighbours, and to about 0.03 electron.", "The isomer shift is against a source in Pt, from the density at the nucleus by a straight line that is fitted to the measured shifts of 12 sites. It misses those by nearly a fifth of their range, so the shift isn't given as a value."]}, "run_times": {"this_property": ["r²SCAN single point with electric field gradients, 2 runs (4 atoms, 800 eV cutoff): 23 s (5,488 k-points) and 50 s (24×24×24 k-mesh) on 4 vCPUs (AMD EPYC).", "r²SCAN single point (4 atoms, 14×14×14 k-mesh): 10 s on 4 vCPUs (AMD EPYC).", "Together these used 5.5 vCPU-minutes."]}}